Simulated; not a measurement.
{"formula": "RbV(SO4)2", "space_group": "P-3", "property": "electric field gradients and quadrupole couplings", "method": {"name": "r²SCAN+U (U = 1 eV on V)", "program": "dft", "known_error": "In our tests on 74 crystals, none a known magnet or with a U, 83 quadrupole couplings lay typically 10% from the measured ones, but small ones can be far off, and in four salts with nearly degenerate d orbitals Fe's Mössbauer splittings were mostly 1.6 to 3 times too large."}, "notes": ["The gradients are for atoms at rest. Vzz is the tensor's principal value of largest size. A coupling is the size of eQVzz/h, for the isotope's tabulated quadrupole moment Q (Stone, IAEA, INDC(NDS)-0833, 2021). A site's number counts its element's sites in the structure's order.", "The gradients are those of the magnetic state, whose order, uneven filling of the orbitals or slight distortion can give a site a gradient or an asymmetry that the structure's symmetry forbids. Where it makes a site's atoms differ, the largest is given. An NQR line leaves out the hyperfine field of that order, which would split it.", "The remaining notes are on the crystal's structure and ground state.", "In our tests on oxides, the gap in r²SCAN with a U missed measured ones by 0.5 eV on average, and was about as often too wide as too narrow.", "r²SCAN+U can choose the wrong magnetic order, or give one to a crystal that really has none."], "caution": "The crystal's structure or ground state is in some doubt; see the notes after the results.", "values": {"sites": {"Rb": {"Vzz_1e21_V_per_m2": 4.24, "asymmetry": 0.0, "isotope": "87Rb", "quadrupole_coupling_size_MHz": 13.7, "highest_NQR_line_MHz": 6.84}, "V": {"Vzz_1e21_V_per_m2": 7.44, "asymmetry": 0.0, "Vzz_axis": "along c", "isotope": "51V", "quadrupole_coupling_size_MHz": 9.36, "highest_NQR_line_MHz": 2.01}, "S": {"Vzz_1e21_V_per_m2": -3.03, "asymmetry": 0.0, "isotope": "33S", "quadrupole_coupling_size_MHz": 5.08, "highest_NQR_line_MHz": 2.54}, "O1": {"Vzz_1e21_V_per_m2": 12.8, "asymmetry": 0.0, "isotope": "17O", "quadrupole_coupling_size_MHz": 7.91, "highest_NQR_line_MHz": 2.37}, "O2": {"Vzz_1e21_V_per_m2": 14.2, "asymmetry": 0.11, "isotope": "17O", "quadrupole_coupling_size_MHz": 8.78, "highest_NQR_line_MHz": 2.63}}}, "structure": {"cell": {"a": 4.853, "c": 8.367}, "sites": [["Rb", "1a", 0, 0, 0], ["V", "1b", 0, 0, 0.5], ["S", "2d", "1/3", "2/3", 0.2973], ["O", "2d", "1/3", "2/3", 0.1239], ["O", "6g", 0.0665, 0.3604, 0.3575]], "relaxed_in": "r²SCAN+U (U = 1 eV on V)", "starting_structure": "a calculated one from the Open Quantum Materials Database"}, "ground_state": {"method": "r²SCAN+U", "program": "dft", "energy_above_hull_meV_per_atom": 0, "magnetic_order": "ferromagnetic", "kind_of_order_is_decided_in_this_method": false}, "notes_on_the_results": {"notes": ["By Löwdin's projections, V's d orbitals hold 3.14 electrons, and dxy + dx²−y² − (dxz + dyz)/2 − dz² is +0.52, with z along the axis of Vzz. These counts move charge from anions to cations, so they compare only between sites with like neighbours, and to about 0.03 electron. A positive imbalance makes Vzz more positive, but uneven p orbitals, which aren't counted, often outweigh it.", "The remaining notes are on the crystal's structure and ground state.", "The magnetic order is undecided, since the lowest states are too close to rank with confidence.", "The electrons with a U may settle in several states, and this is the lowest that a search found in this cell."]}, "run_times": {"this_property": ["r²SCAN+U single point with electric field gradients (12 atoms, 288 k-points, spin-polarised): 6 s on 16 vCPUs (AMD EPYC).", "r²SCAN+U single point (12 atoms, 288 k-points, spin-polarised): 7 s on 16 vCPUs (AMD EPYC).", "Together these used 3.5 vCPU-minutes."]}}